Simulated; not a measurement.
{"title": "Cl* + H* → HCl(g), at two neighbouring atoms of a step's edge (C–Cl and C–H) on otherwise H-covered 4H-SiC(0001) with bilayer steps", "sort": "recombinative desorption", "process": "epitaxy on 4H-SiC from the vapour, or its doping, pretreatment or contamination", "equation": "Cl* + H* → HCl(g)", "surface": "H-covered 4H-SiC(0001) with bilayer steps: the face that ends in Si, with a strip of the top bilayer, four zigzag chains wide, that runs along ⟨11-20⟩ and repeats every eight. The slab is two atomic layers thinner between the strips. The site is at the edge that ends in atoms with one dangling bond each. At the other edge, a top atom of Si is bonded to the lower terrace, and one of C bears two H. The terraces are far narrower than an off-axis wafer's, and only one of the polytype's two sorts of bilayer is on top. Each dangling bond bears H, except at the reacting site. The site is two neighbouring atoms of a step's edge (C and C), of which the first bears Cl and the second H. In the equation, * marks a group on the surface.", "series": [{"series": "recombinative desorption, as the face changes (reaction: Cl* + H* → HCl(g); crystal: 4H-SiC; cover of the other sites: H)", "what_changes": "the face", "here": "(0001) with bilayer steps, at two neighbouring atoms of a step's edge (C–Cl and C–H)"}, {"series": "recombinative desorption, as the reaction changes (crystal: 4H-SiC; face: (0001) with bilayer steps; cover of the other sites: H; site: two neighbouring atoms of a step's edge)", "what_changes": "the reaction", "here": "Cl* + H* → HCl(g), at two neighbouring atoms of a step's edge (C–Cl and C–H)"}, {"series": "recombinative desorption, as the site changes (reaction: Cl* + H* → HCl(g); crystal: 4H-SiC; face: (0001) with bilayer steps; cover of the other sites: H)", "what_changes": "the site", "here": "at two neighbouring atoms of a step's edge (C–Cl and C–H)"}], "method": {"slab": "The slab has 6 atomic layers, and was built at the bulk's r²SCAN+rVV10 lattice constants. Its lowest two layers are held, as is the underside's ending of H. The top's reconstruction and cover were chosen, and weren't tested against others. For this record DFT relaxed all but the 96 held atoms of the slab's 224 (Si₈₀C₈₀H₆₃Cl), in a periodic cell of 12.30 by 21.30 Å at 90° (2.62 nm²) that is 20 Å high.", "dft": "Plane-wave PAW DFT in our DFT code, with a cutoff of 510 eV (around which the plane waves fade out), the single k-point (0.25, 0.25), Gaussian smearing of 0.02 eV and a dipole correction. Each gas is one molecule in a box, at the same cutoff. Structures were converged on r²SCAN+rVV10's own forces, to 0.03 eV/Å unless a doubt says otherwise, by our optimiser, in which a learned potential only chooses the next point. Each energy is then a single point with a search for lower electronic states, magnetic ones included. The values in HSE06-D3(BJ), rev-vdW-DF2, RPBE and ωB97M-V are such single points on r²SCAN+rVV10's structures, and not those methods' own minima or saddles. RPBE has no dispersion term, so can put a state that dispersion binds, as it does a large adsorbed molecule, far too high.", "search": "Paths were searched with the potential PET-MAD (PET-MAD-S 1.6, learned from r²SCAN without spin), with D3(BJ) added. From 1 choice of reacting atoms it relaxed 80 poses with the bonds half made, tried to climb from 1 of them to saddles, and drove the bonds from 10 other starts, and found 10 paths, repeats included. One of the lowest paths was then tried in DFT. A lower path, or another reaction altogether, may exist.", "zero_point_terms": "They are harmonic, from the vibrations of 12 atoms at and around the reacting bonds, with all the others held. Each is for r²SCAN+rVV10's own states, and needn't suit a method whose value is between others.", "warnings": "The optimiser's points go through the program's interface for dynamics, which can warn of a trajectory's energy whenever the search jumps to an unrelated structure. A real change of electronic state at a given structure shows against its single point, and is then listed as a doubt."}, "known_errors": ["This sort of step missed our check against measurements. Against 6 measured barriers to the desorption of H₂ from Si, Ge and diamond, and of HCl and HBr from Ge, with zero-point terms added and the lowest of our mechanisms for each, r²SCAN+rVV10 was off by 0.33 eV on average (15% of their mean size), and too high in 4. On the same structures the error was 0.34 eV (15%) in HSE06-D3(BJ), 0.43 eV (19%) in rev-vdW-DF2, 0.49 eV (21%) in RPBE. Of 8 differences over 0.3 eV between those cases, r²SCAN+rVV10 had the right sign in 8, and was off by 0.63 eV (39%) on average. Most of the references rest on desorption peaks with an assumed prefactor, and are uncertain by about 15%. The largest misses, on diamond, are each for one mechanism. ", "In 94 random steps of this kind, a second search with two to four times the tries found a path more than 0.1 eV lower, or one with no barrier, in 6, where barriers averaged 1.0 eV. Six slower ones hadn't ended, and neither search can find a mechanism that wasn't among its routes.", "On our structures, mostly of non-metals, VASP's single points repeated 133 of r²SCAN+rVV10's barriers to 0.008 eV on average (1% of their mean size), and 159 reaction energies to 0.012 eV (1%). A finer k-mesh moved such values by under 0.01 eV on average (under 1%), and by 0.17 eV at most.", "Energies are electronic ones, extrapolated to no smearing, with no zero-point, thermal or entropy terms and no spin–orbit coupling. They hold for this slab and coverage, and the slab's size wasn't varied for this case."], "doubts": ["Some of these results are doubtful; see the notes after them."], "reacting_bonds": {"site_and_mechanism": "the two groups join and leave", "bonds_to_form": ["Cl224–H223"], "bonds_to_break": ["C31–H223"], "bonds_free_to_break_or_stay": ["C30–Cl224"]}, "outcome": "No saddle was found, and the barrier is unknown. The atoms were dragged into the product's bonding, and fell out of it when they were let go. The path ends -0.34 eV from the products apart, with a force of 2.9 eV/Å, so it may rise well above them.", "values": [{"quantity": "barrier", "definition": "No saddle was found, in r²SCAN+rVV10. The other methods didn't test that.", "eV": null}, {"quantity": "reaction energy", "definition": "The energy of the products apart less that of the surface before the step. It's negative where the step releases energy. The surface after is the lowest of 2 relaxed forms.", "eV": {"r²SCAN+rVV10": 2.96, "HSE06-D3(BJ)": 3.24, "rev-vdW-DF2": 3.14, "RPBE": 2.44, "ωB97M-V": 3.44}, "agreement": "The slab's 4 methods with dispersion agree on the sign, and span 0.48 eV, or 16% of r²SCAN+rVV10's value. RPBE, without dispersion, has the same sign as r²SCAN+rVV10.", "zero_point_term_to_add_eV": {"r²SCAN+rVV10": -0.18}}], "states": {"about": "All of these are r²SCAN+rVV10's, unless a key names another method. An atom's number is its place in the cell, and a bonded neighbour is any atom within about 1.3 times the sum of the covalent radii, which at a saddle can be a mere contact. Energies count from the surface before the step, with any arriving gas far away. Stiff vibrations are the harmonic ones above 1300 cm⁻¹, of the atoms around the reacting bonds alone. Bader's charges are left out where their basins were doubtful, and on a slab with covalent bonds between like atoms, where their signs can mislead. Löwdin's are on another scale, and are too positive by the electrons that their orbitals miss, as their mean shows. Atoms' moments are Hirshfeld's. A slab's gap and edges are those of the whole thin slab at its k-points, surface states and underside included, so they aren't the material's own. Those points omit Γ, so they can overstate even the slab's gap, and serve only to compare states. Where a molecule has no bound empty level, its LUMO is a state of its box. The dipole is the whole cell's, and is positive where its positive end is on top.", "in_order": [{"state": "the surface before the step", "is": "a minimum", "energy_eV": 0.0, "lengths_Å": {"Cl224–H223": 3.15, "C31–H223": 1.1, "C30–Cl224": 1.84}, "stiff_vibrations_per_cm": [2176, 2196, 2203, 3019], "bonded_neighbours_Å": {"C30": "Cl224 1.84, Si15 1.88, Si14 1.88, Si46 1.91", "C31": "H223 1.10, Si15 1.87, Si16 1.88, Si47 1.88", "H223": "C31 1.10", "Cl224": "C30 1.84"}, "loewdin_charges_e": {"C30": -0.71, "C31": -0.95, "H223": 0.22, "Cl224": -0.04, "mean of all atoms": 0.04}, "gap_eV": {"r²SCAN+rVV10": 3.34, "HSE06-D3(BJ)": 3.97}, "band_edges_from_the_vacuum_eV": {"r²SCAN+rVV10": {"highest_filled": -6.0, "lowest_empty": -2.66}, "HSE06-D3(BJ)": {"highest_filled": -6.39, "lowest_empty": -2.42}}, "dipole_e_Å": -2.46}, {"state": "the path's start", "is": "a minimum", "energy_eV": 0.0, "lengths_Å": {"Cl224–H223": 3.15, "C31–H223": 1.1, "C30–Cl224": 1.84}}, {"state": "the path's end", "is": "no minimum, but the point to which the atoms were dragged", "energy_eV": 2.62, "lengths_Å": {"Cl224–H223": 1.63, "C31–H223": 1.68, "C30–Cl224": 1.87}}, {"state": "the surface after the step", "is": "a minimum", "stiff_vibrations_per_cm": [2179, 2180, 2191], "bonded_neighbours_Å": {"C30": "Si15 1.84, Si14 1.85, Si46 1.85", "C31": "Si15 1.84, Si16 1.85, Si47 1.85"}, "loewdin_charges_e": {"C30": -0.78, "C31": -0.78, "mean of all atoms": 0.04}, "moments_muB": {"cell": 2.0, "C31": 0.61, "C30": 0.61, "Si15": 0.11}, "gap_eV": {"r²SCAN+rVV10": 1.62, "HSE06-D3(BJ)": 2.3}, "band_edges_from_the_vacuum_eV": {"r²SCAN+rVV10": {"highest_filled": -5.94, "lowest_empty": -4.33}, "HSE06-D3(BJ)": {"highest_filled": -6.32, "lowest_empty": -4.02}}, "dipole_e_Å": -2.42}, {"state": "the leaving gas", "is": "a molecule of HCl", "lengths_Å": {"Cl224–H223": 1.28}, "stiff_vibrations_per_cm": [2973], "bonded_neighbours_Å": {"H223": "Cl224 1.28", "Cl224": "H223 1.28"}, "loewdin_charges_e": {"H223": 0.28, "Cl224": -0.19, "mean of all atoms": 0.05}, "homo_lumo_gap_eV": {"r²SCAN+rVV10": 7.77, "HSE06-D3(BJ)": 8.29}}]}, "structures": {"about": "Positions in Å of the reacting groups and the atoms that hold them, with the vacuum along +z. The slab is periodic in its plane, so two bonded atoms may be printed a cell apart. The minima and saddles are r²SCAN+rVV10's.", "the path's start": "Si14 3.05 8.72 12.77; Si15 6.17 8.72 12.77; Si16 9.23 8.76 12.76; C30 4.61 9.58 12.16; C31 7.68 9.62 12.13; Si46 4.61 9.76 10.26; Si47 7.69 9.74 10.25; H223 7.66 10.63 12.57; Cl224 4.61 11.12 13.16", "the surface after the step": "Si14 3.06 8.78 12.76; Si15 6.15 8.79 12.77; Si16 9.24 8.78 12.76; C30 4.61 9.50 12.06; C31 7.69 9.50 12.06; Si46 4.61 9.75 10.23; Si47 7.69 9.75 10.23"}, "notes_on_the_results": {"doubts": ["The total spin changes between the path's end and the products apart. The crossing between the spin states wasn't calculated, and may lie higher or slow the step.", "The products apart have unpaired spins, which the path's end lacks, and the stretch on which those unpair wasn't calculated."]}, "run_times": ["relaxations with the learned potential PET-MAD and D3(BJ) (224 atoms): 39 s on 8 vCPUs (Intel Xeon).", "search for the step's paths with the learned potential PET-MAD and D3(BJ) (224 atoms): 1,109 s on 16 vCPUs (AMD EPYC).", "r²SCAN+rVV10 relaxation in our DFT code, with the learned potential PET-MAD choosing the steps, 5 runs (222 to 224 atoms): 57 to 256 s each on 16 vCPUs (AMD EPYC).", "r²SCAN+rVV10 single point in our DFT code, with a search for lower electronic states, 8 runs (222 to 224 atoms): 111 to 281 s each on 16 vCPUs (AMD EPYC).", "r²SCAN+rVV10 search for saddles and their ends in our DFT code, with the learned potential PET-MAD choosing the steps (224 atoms): 1,962 s on 16 vCPUs (AMD EPYC).", "r²SCAN+rVV10 relaxation of a molecule in our DFT code, with the learned potential PET-MAD choosing the steps (2 atoms): 10 s on 8 vCPUs (AMD EPYC).", "r²SCAN+rVV10 single point of a molecule in our DFT code, with a search for lower electronic states (2 atoms): 15 s on 8 vCPUs (AMD EPYC).", "rev-vdW-DF2 single point of a molecule in our DFT code, with a search for lower electronic states (2 atoms): 17 s on 8 vCPUs (AMD EPYC).", "RPBE single point of a molecule in our DFT code, with a search for lower electronic states (2 atoms): 10 s on 8 vCPUs (AMD EPYC).", "HSE06-D3(BJ) single point of a molecule in our DFT code, with a search for lower electronic states (2 atoms): 19 s on 8 vCPUs (AMD EPYC).", "ωB97M-V single point of a molecule in our DFT code, with a search for lower electronic states (2 atoms): 25 s on 8 vCPUs (AMD EPYC).", "rev-vdW-DF2 single point in our DFT code, with a search for lower electronic states, 2 runs (222 to 224 atoms): 73 to 162 s each on 16 vCPUs (AMD EPYC).", "RPBE single point in our DFT code, with a search for lower electronic states, 2 runs (222 to 224 atoms): 81 to 131 s each on 16 vCPUs (AMD EPYC).", "HSE06-D3(BJ) single point in our DFT code, with a search for lower electronic states, 2 runs (222 to 224 atoms): 20 to 32 s each on one H200.", "ωB97M-V single point in our DFT code, with a search for lower electronic states, 2 runs (222 to 224 atoms): 72 to 85 s each on one H200.", "r²SCAN+rVV10 force constants by finite differences in our DFT code, 2 runs (222 to 224 atoms): 1,010 to 1,518 s each on 16 vCPUs (AMD EPYC).", "r²SCAN+rVV10 force constants by finite differences in our DFT code (2 atoms): 22 s on 8 vCPUs (AMD EPYC)."]}